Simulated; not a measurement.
{"formula": "Fe2PaTiO6", "space_group": "P1", "property": "refractive index and optical absorption", "method": {"name": "r²SCAN+U by independent particles, moved to HSE06's gap, without excitons, local fields, phonons or spin–orbit coupling", "program": "dft", "known_error": "We have no test on magnets, and in our tests on 54 other crystals with direct gaps over 1.2 eV, it missed the refractive index measured below the gap by 3% on average."}, "notes": ["Spin–orbit coupling, which is left out, narrows the band gap by an estimated 0.06 eV, and may move the onsets by as much.", "HSE06 can hold up moments and open a false gap in a compound that is really a metal, as many with one d electron or a mixed valence are.", "The onsets share the error of HSE06's gap. In our tests on 44 magnetic insulators of 3d metals, HSE06 missed the measured gap, mostly an edge of absorption, by 0.7 eV on average, and was usually too wide.", "Coordinates of k are in the reciprocal axes of the conventional cell.", "The remaining notes are on the crystal's structure and ground state.", "Few compounds of Pa have been made, so a missing competing phase is likelier than usual.", "In our tests on oxides, the gap in r²SCAN with a U missed measured ones by 0.5 eV on average, and was about as often too wide as too narrow.", "r²SCAN+U can choose the wrong magnetic order, or give one to a crystal that really has none."], "caution": "Some of these results are doubtful; see the notes after them.", "structure": {"cell": {"a": 5.322, "b": 5.423, "c": 5.726, "alpha": 61.8, "beta": 90.29, "gamma": 60.83}, "sites": [["Fe", "1a", 0, 0, 0], ["Fe", "1a", 0.4961, 0.0158, 0.4967], ["Pa", "1a", 0.2893, 0.4339, 0.8775], ["Ti", "1a", 0.7887, 0.4319, 0.3824], ["O", "1a", 0.0897, 0.2377, 0.1835], ["O", "1a", 0.1736, 0.225, 0.6765], ["O", "1a", 0.4181, 0.5324, 0.1839], ["O", "1a", 0.5875, 0.5382, 0.6677], ["O", "1a", 0.7028, 0.9157, 0.1722], ["O", "1a", 0.8795, 0.9389, 0.6661]], "relaxed_in": "r²SCAN+U (U = 2.5 eV on Fe and 1.4 eV on Ti)", "starting_structure": "a calculated one from the Alexandria database"}, "values": {"refractive_index_at_long_wavelengths": 2.18, "electronic_permittivity": 4.73, "refractive_index_at_589_nm": 2.31, "refractive_index_at_589_nm_by_polarisation": {"at 32° from b": 2.23, "at 58° from a": 2.29, "at 49° from a": 2.39}, "birefringence_at_long_wavelengths": 0.079, "birefringence_at_589_nm": 0.153, "abbe_number": null, "onset_of_direct_absorption_at_1_per_μm_eV": 2.22, "onset_above_band_gap_eV": 0.08, "onset_of_direct_absorption_at_10_per_μm_eV": 3.28, "direct_absorption_at_589_nm_per_μm": 0, "efficiency_of_an_ideal_solar_cell_0.5_μm_thick_by_direct_absorption_percent": 13.6}, "ground_state": {"method": "r²SCAN+U", "program": "dft", "energy_above_hull_meV_per_atom": 115, "magnetic_order": "ferrimagnetic"}, "notes_on_the_results": {"notes": ["Every transition is moved up by 1.16 eV, which makes the least direct gap 2.17 eV, as in HSE06. The band gap in HSE06 is 2.14 eV, and without phonons nothing is absorbed between the two.", "The transition across r²SCAN+U's least direct gap, at the zone-boundary point k = (0, 0.5, 0), is weak: its Kane energy 2|p|²/m is 0.01 eV, as a mean over polarisations. No transition at that point up to 3.0 eV higher has a mean Kane energy of 1 eV.", "Some polarisation reaches 1 per μm at 2.18 eV, and at 2.67 eV all of them do, a spread of 0.49 eV. The first polarisation lies at 50° from b and the last at 24° from b, 74° apart. In between, the strongest absorption falls back to 0.04 per μm, at 2.56 eV.", "Up to 9 eV, the mean ε₂, smoothed by 0.1 eV, has peaks of 1.2 at 3.3 eV, 1.4 at 3.9 eV and 2.7 at 5.1 eV.", "The mean index rises by 0.1159 from 656 to 486 nm, for an Abbe number of 11.3, which doesn't count, since the crystal absorbs at or near those wavelengths.", "Sunlight (AM1.5G) offers 11.7 mA/cm² above the band gap of 2.14 eV, of which a film 500 nm thick on a mirror, with no reflection at its front, absorbs 8.0. With only the radiative loss of a perfect absorber with that gap, a film's efficiency would be 13.6%. That is as uncertain as the absorption near the edge.", "The shift exceeds the gap that it corrects, so the strength of the absorption near the edge is uncertain. Where that absorption is strong, the index is uncertain too, even at long wavelengths. In a magnet one shift for all transitions is crude, and those within an ion's own shell, which colour many such crystals, are missing. If p, d or f levels of Pa form a band edge, spin–orbit coupling mixes them, which can brighten a weak or forbidden transition, though not one that parity forbids, and can shrink the spread between polarisations. r²SCAN+U misplaces the f levels of Pa, so the transitions from or to them are unreliable.", "The remaining notes are on the crystal's structure and ground state.", "The lowest calculated mixture of competing phases rests on the fitted energy of Fe, with which that metal's compounds are usually off by 0.1 eV for each of its atoms, and seldom by over 0.3. Alloys and other metal-rich compounds of Fe are left out in r²SCAN+U, and one of them might lower the mixture."]}, "run_times": {"this_property": ["HSE06 single point with band energies (10 atoms, 60 k-points, bands at 6 k-points, spin-polarised): 6.7 min on 16 vCPUs (Intel Xeon).", "r²SCAN+U single point with independent-particle optics, 2 runs (10 atoms, 7×7×7 k-mesh, spin-polarised): 1.7 min (1 k-point for the optics, 41 empty bands) and 6.1 min (55 empty bands, k·p interpolation between the k-points) on 16 vCPUs (Intel Xeon).", "Together these used 3.9 vCPU-hours."]}}